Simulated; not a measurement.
{"material": "amorphous Si₄O₅N₂", "defect": "Ge in place of Si", "method": "These results are calculated by density functional theory, in the hybrid HSE06 unless a key names another functional. The film is modelled by 6 periodic cells, with no surface, which were chosen from 32 for a low energy, a wide gap and few dangling bonds. First learned NEP potentials quenched them from the melt at about 4 K/ps and a chosen density, with springs against gas molecules, and the learned PET-MAD-S 1.6 annealed those. r²SCAN then aged each by keeping whichever of over 100 local disturbances lowered it, and r²SCAN+rVV10 relaxed it to zero stress. Plain r²SCAN then relaxed its atoms once more. Each site is a random Si atom of a cell. The film only relaxes about the defect, and isn't melted or annealed with it, so an impurity that was there during growth may be bonded otherwise. Our plane-wave PAW DFT code relaxed each charge at fixed volume and spin, first in r²SCAN (500 eV) from distorted starts and from the neighbouring charges' structures, and then in HSE06 (450 eV) from the best of those, at the k-point (¼, ¼, ¼), with Γ too for the band edges. Spin–orbit coupling and zero-point motion are left out. Charged cells have Kumagai and Oba's correction, and vertical levels that of Gake et al., both in our own code, with the film's dielectric constants from perturbation theory in r²SCAN, at Γ in one to three of its cells.", "known_error": "In our tests, mostly on vacancies, H and main-group guests in oxides and nitrides, a site's thermodynamic level in HSE06 moved by 0.05 eV in VASP at the same structures (root mean square), by 0.2 in a cell four times as large, and by 0.2 with 60% more starts, which moved a mean of six sites by 0.1. Most hardly moved, and a few by 1 eV or more. Those starts moved HSE06's vertical levels by 0.4 eV, and formation energies in both HSE06 and r²SCAN by 0.2, apart from two sites in Si₃N₄. Where we compared them, HSE06's gaps of such cells lay from about 1.5 eV under measured ones (SiO₂ and AlN) to about 1 over (Nb₂O₅), so whether a level near an edge is in a real film's gap isn't settled.", "check_against_measurements": "We found no measured level of an identified defect in an amorphous nitride. In HSE06, eleven vertical levels in amorphous oxides were 0.9 eV from measured absorption, photoemission and detrapping energies (root mean square), which misses our bar of 0.6, though an absorption also has the attraction that these leave out. The error in a change was 1.2 eV, against 2.1 for predicting none. HSE06's thermodynamic levels in two silicate glasses failed against redox potentials in melts: under 80% of pairs were in order, and changes were worse than predicting none. A melt compensates each charge and these cells don't, and the errors follow the defect's charge, by about 1 eV for each unit.", "warnings": ["Some of these results are doubtful; see the notes after them."], "definitions": "A level is the Fermi level at which two relaxed charges are equal in energy, whatever barrier lies between them. A vertical level keeps the atoms of its first charge, and has no attraction between electron and hole. Each method's edges are its own highest filled and lowest empty levels of the same cell with nothing added. They can be tail states, and they and the film's own traps can lie on the miscoordinated atoms that a fast quench leaves. U is the level at which a charge gains an electron less that at which it loses one. It is given only at sites where every carrier is on or beside the defect, and the spin on the Ge changes in both steps with no bond between anions made or broken, so its mean needn't be the difference of the mean levels. A carrier counts as spread if under about half of it lies in a sphere of 15 atoms' volume. So small a cell can't hold a shallow, hydrogen-like state. A state with no unpaired electron is spin-restricted. Each method has its own state of each charge, which is the lowest that it found, except that one with a spread carrier has to be 0.7 eV lower to count, and one with a carrier trapped elsewhere 0.5 eV. Charges that weren't tried can be lower, as the film itself can trap further carriers. A bond is any contact within 0.45 Å of the covalent radii's sum that no third atom bridges at over 80°. Formation energies have the Fermi level at the method's own valence edge, and exchange atoms with Ge and Si. They leave out what the glass itself gained, where undoing the defect shows a gain. If the Ge held all the change, its formal valence would be the charge plus 4.", "charges_tried": ["+1", "0", "−1", "−2"], "sites": 6, "levels": [{"charges": "+1/0", "above_valence_edge_in_hse06_ev": {"mean": 0.12, "standard_deviation": 0.12, "sites": 6}, "below_conduction_edge_in_hse06_ev": {"mean": 5.34, "standard_deviation": 0.45, "sites": 6}, "above_valence_edge_by_site_in_hse06_ev": [0.01, 0.05, 0.32, 0.03, 0.18, 0.13], "above_valence_edge_where_all_carriers_are_on_or_beside_the_defect_in_hse06_ev": {"mean": 0.18, "sites": 1}, "above_valence_edge_in_r2scan_ev": {"mean": -0.36, "standard_deviation": 0.05, "sites": 6}, "notes_on_hse06": ["At 5 of the 6 sites a carrier lies mainly on the film's atoms beyond the defect's first neighbours at charge +1, in a trap that the film has anyway or that the defect made.", "At 1 of the 6 sites the spin changes on the atoms beside the Ge, and hardly on the Ge itself."]}, {"charges": "0/−1", "above_valence_edge_in_hse06_ev": {"mean": 4.31, "standard_deviation": 0.66, "sites": 6}, "below_conduction_edge_in_hse06_ev": {"mean": 1.15, "standard_deviation": 0.55, "sites": 6}, "above_valence_edge_by_site_in_hse06_ev": [5.29, 4.74, 3.4, 4.08, 4.37, 3.97], "above_valence_edge_where_all_carriers_are_on_or_beside_the_defect_in_hse06_ev": {"mean": 4.49, "standard_deviation": 0.54, "sites": 5}, "above_valence_edge_in_r2scan_ev": {"mean": 3.49, "standard_deviation": 0.66, "sites": 6}, "notes_on_hse06": ["At 1 of the 6 sites a carrier lies mainly on the film's atoms beyond the defect's first neighbours at charge −1, in a trap that the film has anyway or that the defect made."]}, {"charges": "−1/−2", "above_valence_edge_in_hse06_ev": {"mean": 3.91, "standard_deviation": 0.77, "sites": 6}, "below_conduction_edge_in_hse06_ev": {"mean": 1.55, "standard_deviation": 0.7, "sites": 6}, "above_valence_edge_by_site_in_hse06_ev": [5.35, 3.24, 3.99, 3.57, 3.94, 3.37], "above_valence_edge_where_all_carriers_are_on_or_beside_the_defect_in_hse06_ev": {"mean": 3.89, "standard_deviation": 0.85, "sites": 5}, "above_valence_edge_in_r2scan_ev": {"mean": 3.21, "standard_deviation": 0.78, "sites": 6}, "notes_on_hse06": ["At 1 of the 6 sites a carrier lies mainly on the film's atoms beyond the defect's first neighbours at charge −1 and −2, in a trap that the film has anyway or that the defect made."]}, {"charges": "0/−2", "above_valence_edge_in_hse06_ev": {"mean": 4.11, "standard_deviation": 0.62, "sites": 6}, "below_conduction_edge_in_hse06_ev": {"mean": 1.35, "standard_deviation": 0.52, "sites": 6}, "above_valence_edge_by_site_in_hse06_ev": [5.32, 3.99, 3.69, 3.82, 4.15, 3.67], "above_valence_edge_where_all_carriers_are_on_or_beside_the_defect_in_hse06_ev": {"mean": 4.19, "standard_deviation": 0.66, "sites": 5}, "above_valence_edge_in_r2scan_ev": {"mean": 3.35, "standard_deviation": 0.63, "sites": 6}, "notes_on_hse06": ["At 1 of the 6 sites a carrier lies mainly on the film's atoms beyond the defect's first neighbours at charge −2, in a trap that the film has anyway or that the defect made."]}], "vertical_levels": [{"from_charge": "+1", "to_charge": "0", "above_valence_edge_in_hse06_ev": {"mean": 1.28, "sites": 1}, "below_conduction_edge_in_hse06_ev": {"mean": 3.8, "sites": 1}, "above_valence_edge_by_site_in_hse06_ev": [null, null, null, null, 1.28, null], "notes_on_hse06": ["At 5 of the 6 sites there is no value, as a carrier lay away from the defect, the orbital nearest the gap wasn't the defect's, the changed state wasn't found on it, or a calculation failed. The mean leaves such sites out."]}, {"from_charge": "0", "to_charge": "+1", "above_valence_edge_in_hse06_ev": {"mean": -0.83, "sites": 1}, "below_conduction_edge_in_hse06_ev": {"mean": 5.91, "sites": 1}, "above_valence_edge_by_site_in_hse06_ev": [null, null, null, null, -0.83, null], "notes_on_hse06": ["At 5 of the 6 sites there is no value, as a carrier lay away from the defect, the orbital nearest the gap wasn't the defect's, the changed state wasn't found on it, or a calculation failed. The mean leaves such sites out.", "At 1 of the 6 sites it lies within the valence band."]}, {"from_charge": "0", "to_charge": "−1", "above_valence_edge_in_hse06_ev": {"mean": 6.15, "sites": 1}, "below_conduction_edge_in_hse06_ev": {"mean": -0.45, "sites": 1}, "above_valence_edge_by_site_in_hse06_ev": [null, null, null, null, null, 6.15], "notes_on_hse06": ["At 5 of the 6 sites there is no value, as a carrier lay away from the defect, the orbital nearest the gap wasn't the defect's, the changed state wasn't found on it, or a calculation failed. The mean leaves such sites out.", "At 1 of the 6 sites it lies within the conduction band."]}, {"from_charge": "−1", "to_charge": "0", "above_valence_edge_in_hse06_ev": {"mean": 2.12, "standard_deviation": 0.96, "sites": 4}, "below_conduction_edge_in_hse06_ev": {"mean": 3.37, "standard_deviation": 0.91, "sites": 4}, "above_valence_edge_by_site_in_hse06_ev": [3.22, 2.32, null, 0.89, 2.08, null], "notes_on_hse06": ["At 2 of the 6 sites there is no value, as a carrier lay away from the defect, the orbital nearest the gap wasn't the defect's, the changed state wasn't found on it, or a calculation failed. The mean leaves such sites out."]}, {"from_charge": "−1", "to_charge": "−2", "above_valence_edge_in_hse06_ev": {"mean": 5.68, "standard_deviation": 0.87, "sites": 5}, "below_conduction_edge_in_hse06_ev": {"mean": -0.14, "standard_deviation": 0.88, "sites": 5}, "above_valence_edge_by_site_in_hse06_ev": [6.87, 6.12, null, 5.02, 5.68, 4.7], "notes_on_hse06": ["At 3 of the 6 sites it lies within the conduction band.", "At 1 of the 6 sites there is no value, as a carrier lay away from the defect, the orbital nearest the gap wasn't the defect's, the changed state wasn't found on it, or a calculation failed. The mean leaves such sites out."]}, {"from_charge": "−2", "to_charge": "−1", "above_valence_edge_in_hse06_ev": {"mean": 2.41, "standard_deviation": 0.77, "sites": 5}, "below_conduction_edge_in_hse06_ev": {"mean": 3.12, "standard_deviation": 0.56, "sites": 5}, "above_valence_edge_by_site_in_hse06_ev": [3.77, 1.88, null, 2.21, 2.03, 2.18], "notes_on_hse06": ["At 1 of the 6 sites there is no value, as a carrier lay away from the defect, the orbital nearest the gap wasn't the defect's, the changed state wasn't found on it, or a calculation failed. The mean leaves such sites out."]}], "u_by_charge_in_hse06_ev": {"−1": {"mean": -0.6, "standard_deviation": 0.56, "sites": 5}}, "states_in_hse06": [{"charge": "+1", "sites_by_where_its_carriers_lie": {"some trapped elsewhere in the film": 5, "on or beside the defect": 1}, "sites_where_it_is_the_lowest_of_the_charges_tried_somewhere_in_the_gap": 6, "sites_by_unpaired_electrons": {"1": 6}, "sites_by_element_with_most_spin": {"N": 6}, "the_guests_spin_and_bonds_are_of": "the 1 of these sites with no carrier elsewhere", "spin_on_the_added_Ge_where_the_state_has_unpaired_electrons": {"mean": 0.0, "sites": 1}, "bonds_of_the_added_Ge": {"O": {"mean_number": 2.0, "mean_length_angstrom": 1.76}, "N": {"mean_number": 2.0, "mean_length_angstrom": 1.85}}, "formation_energy_in_r2scan_ev": {"mean": 3.54, "standard_deviation": 0.23, "sites": 6}}, {"charge": "0", "sites_where_it_is_the_lowest_of_the_charges_tried_somewhere_in_the_gap": 6, "sites_by_unpaired_electrons": {"0": 6}, "bonds_of_the_added_Ge": {"O": {"mean_number": 2.5, "mean_length_angstrom": 1.76}, "N": {"mean_number": 1.5, "mean_length_angstrom": 1.83}}, "formation_energy_in_r2scan_ev": {"mean": 3.18, "standard_deviation": 0.24, "sites": 6}}, {"charge": "−1", "sites_by_where_its_carriers_lie": {"on or beside the defect": 5, "some trapped elsewhere in the film": 1}, "sites_where_it_is_the_lowest_of_the_charges_tried_somewhere_in_the_gap": 2, "sites_by_unpaired_electrons": {"1": 6}, "sites_by_element_with_most_spin": {"Ge": 5, "Si": 1}, "the_guests_spin_and_bonds_are_of": "the 5 of these sites with no carrier elsewhere", "spin_on_the_added_Ge_where_the_state_has_unpaired_electrons": {"mean": 0.49, "standard_deviation": 0.05, "sites": 5}, "bonds_of_the_added_Ge": {"O": {"mean_number": 2.0, "mean_length_angstrom": 1.84}, "N": {"mean_number": 1.4, "mean_length_angstrom": 1.9}}, "formation_energy_in_r2scan_ev": {"mean": 6.67, "standard_deviation": 0.67, "sites": 6}}, {"charge": "−2", "sites_by_where_its_carriers_lie": {"on or beside the defect": 5, "some trapped elsewhere in the film": 1}, "sites_where_it_is_the_lowest_of_the_charges_tried_somewhere_in_the_gap": 6, "sites_by_unpaired_electrons": {"0": 6}, "the_guests_spin_and_bonds_are_of": "the 5 of these sites with no carrier elsewhere", "bonds_of_the_added_Ge": {"O": {"mean_number": 1.8, "mean_length_angstrom": 1.89}, "N": {"mean_number": 1.4, "mean_length_angstrom": 2.09}, "Si": {"mean_number": 0.2, "mean_length_angstrom": 2.44}}, "formation_energy_in_r2scan_ev": {"mean": 9.88, "standard_deviation": 1.23, "sites": 6}}], "film": {"cells": 6, "atoms_in_a_cell": {"N": 20, "O": 50, "Si": 40}, "atoms_of_all_its_cells_by_number_of_bonds_in_r2scan": {"N": {"2": 3, "3": 117}, "O": {"2": 298, "3": 2}, "Si": {"3": 1, "4": 239}}, "density_in_r2scan_rvv10_g_per_cm3": 2.5, "static_dielectric_constant_in_r2scan": 4.69, "electronic_dielectric_constant_in_r2scan": 2.55, "gap_in_hse06_ev": 5.45, "gap_in_r2scan_ev": 4.48, "cells_found_to_trap_one_hole_stably_with_nothing_added_in_hse06": "6 of 6", "level_of_that_hole_above_valence_edge_in_hse06_ev": {"mean": 0.21, "standard_deviation": 0.18, "sites": 6}, "cells_found_to_trap_one_electron_stably_with_nothing_added_in_hse06": "6 of 6", "level_of_that_electron_above_valence_edge_in_hse06_ev": {"mean": 4.62, "standard_deviation": 0.86, "sites": 6}}, "notes_on_the_results": {"warnings": ["HSE06 often shares a hole between two O in silica, as at five of our six sites of Al there, where spin resonance finds it on one."]}, "run_times": ["a batch of r²SCAN relaxations in our DFT code, 93 runs (110 atoms): 12 to 892 s each on 16 vCPUs (AMD EPYC, Intel Xeon).", "a batch of r²SCAN single points in our DFT code, 6 runs (110 atoms): 8 to 16 s each on 16 vCPUs (AMD EPYC).", "a batch of HSE06 relaxations in our DFT code, 36 runs (110 atoms): 56 to 1,697 s each on 16 vCPUs (AMD EPYC, Intel Xeon).", "a batch of HSE06 single points in our DFT code, 11 runs (110 atoms): 26 to 561 s each on 16 vCPUs (AMD EPYC)."]}